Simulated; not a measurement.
{"formula": "Te", "space_group": "P3_121", "property": "phonon-limited carrier mobility", "of": {"carriers": "electrons"}, "method": {"name": "An attempt at the Boltzmann equation with all phonons and electron–phonon matrix elements in PBEsol at the structure given", "program": "ABINIT 10.8.3"}, "notes": ["The remaining notes are on the crystal's structure and ground state.", "The ground state's two gaps alone don't show whether spin–orbit coupling has inverted the bands.", "With spin–orbit coupling a gap in r²SCAN+rVV10 is usually too narrow, unless the bands are inverted, so it needn't be nearer the real one than the gap without."], "caution": "Some of these results are doubtful; see the notes after them.", "structure": {"cell": {"a": 4.466, "c": 5.949}, "sites": [["Te", "3a", 0.2649, 0, "1/3"]], "relaxed_in": "r²SCAN+rVV10", "starting_structure": "a measured one from the Crystallography Open Database"}, "values": {"drift_mobility_300K_cm2_per_V_s": null}, "measured": ["The measured electron mass is 0.07 mₑ, along c, the longitudinal mass (quoted by Alfieri and Jariwala, Advanced Science, 2026).", "The measured electron mass is 0.104 mₑ, in the basal plane, the transverse mass (quoted by Alfieri and Jariwala, Advanced Science, 2026).", "The measured static permittivity is 54, along c (quoted by Cheng et al., arXiv:1904.01927, 2019).", "The measured static permittivity is 33, in the basal plane (quoted by Cheng et al., arXiv:1904.01927, 2019).", "The measured electronic permittivity is 23, in the basal plane (quoted by KnowledgeDoor's Elements Handbook).", "A static permittivity can change greatly with temperature where a phonon is soft."], "ground_state": {"method": "r²SCAN+rVV10", "program": "our DFT code", "energy_above_hull_meV_per_atom": 0, "magnetic_order": "none"}, "notes_on_the_results": {"notes": ["No value is given, since we calculate the scattering in PBEsol, in which this crystal's valence and conduction bands overlap or lie under 0.1 eV apart, or else meet once spin–orbit coupling is added.", "The remaining notes are on the crystal's structure and ground state.", "Learned potentials relaxed some other structures of this formula and put them higher, and DFT didn't calculate them, so one may still be lower.", "In r²SCAN+rVV10, a gap as narrow as this crystal's is often half the real one, or less."], "on_the_method": {"known_error": "It leaves out defects, dopants, polarons and two-phonon scattering, and our tests, in which ten mobilities came out 0.7 to 3.2 times those measured, had no run that failed a check, as this one did."}}, "run_times": {"this_property": ["ABINIT, PBEsol search for band valleys with its ground state (3 atoms, bands with spin–orbit coupling): 3.0 min on 32 vCPUs (AMD EPYC)."]}}